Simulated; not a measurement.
{"formula": "EuB4O7", "space_group": "Pmn2_1", "property": "lattice thermal conductivity", "of": {"temperature_K": 300}, "method": {"name": "the phonons' Boltzmann equation with three-phonon, four-phonon and isotope scattering but none by spins, and wave-like tunnelling between branches, on forces from r²SCAN", "program": "The DFT code, phono3py 4.13 and FourPhonon 1.3, with our own scripts for the force constants", "known_error": "Our test against measurement left out runs that failed such a check."}, "notes": ["The forces are those of the ferromagnetic state that was calculated, at 0 K. Heat that the spins carry is left out, and so is their scattering of phonons. That scattering would lower the lattice's part, above all where the spins are disordered. In our test at 300 K, MnF₂, MnO and MnTe, and NiO and Fe₂O₃ with a U, came out at 0.7 to 1.4 times their measured conductivities, but Cr₂O₃ at 3.4 times.", "The crystal is taken as perfectly ordered, and any mixing of its elements on one kind of site, as in a solid solution, would usually lower the conductivity, and greatly if their masses differ widely.", "Wavevectors q are in the reciprocal axes of the conventional cell.", "The remaining notes are on the crystal's structure and ground state.", "r²SCAN can make the volume of a compound of divalent Eu 5% too small.", "r²SCAN puts europium's filled 4f states too high, so the real gap may be much wider than r²SCAN's.", "r²SCAN can choose the wrong magnetic order, or give one to a crystal that really has none."], "caution": "Some of these results are doubtful; see the notes after them.", "values": {"conductivity_W_per_m_K": null}, "structure": {"cell": {"a": 10.723, "b": 4.43, "c": 4.237}, "sites": [["Eu", "2a", 0, 0.2101, 0], ["B", "4b", 0.1216, 0.6739, 0.4721], ["B", "4b", 0.2489, 0.822, 0.9969], ["O", "2a", 0, 0.7723, 0.5786], ["O", "4b", 0.1355, 0.7264, 0.1361], ["O", "4b", 0.1415, 0.3572, 0.544], ["O", "4b", 0.2222, 0.8681, 0.64]], "relaxed_in": "r²SCAN", "starting_structure": "a measured one from the Crystallography Open Database"}, "ground_state": {"method": "r²SCAN", "program": "dft", "energy_above_hull_meV_per_atom": 0, "magnetic_order": "ferromagnetic", "kind_of_order_is_decided_in_this_method": false}, "notes_on_the_results": {"notes": ["The conductivity isn't settled, since the mesh of phonons is too coarse for it.", "The solution itself came to 13.7 W/(m K), as a mean over directions. That and the figures below may be far off, and count as no values. The force constants were fitted to the forces in 70 randomly displaced supercells, with Born charges found by perturbation theory with PBEsol+U, on the crystal as relaxed in that, with a U of 8.8 eV on Eu.", "By direction, the solution came to 11.1 W/(m K) along a, 15.6 along b and 14.3 along c.", "The heat capacity is 2.55 MJ/(m³ K). In displacements as large as classical thermal motion's, the cubic forces are 10% of the harmonic ones. The strongest bonds set that figure, which says little of a loosely held atom. Over all the modes, most of which carry little heat, the phonons' widths are on average 0.8% of their frequencies. Four-phonon collisions make 5% of the scattering of those that carry the heat.", "Half of the heat is carried by phonons below 68 cm⁻¹, and nine tenths below 412, in a spectrum that reaches 1335. Half is carried by free paths of over 120 nm, in modes that hold 0.46% of the heat capacity. Half is carried by phonons that are faster than 3.7 km/s, and half by those that live longer than 36 ps. These medians follow whichever modes still carry the heat, so more scattering can raise them.", "By frequency, in steps of 100 cm⁻¹ from zero, the shares of the heat are 63, 6, 12, 8, 5 and 3%, with 3% above 600. By branch, counted from the lowest at each wavevector, the first 6 carry 26, 23, 10, 2, 3 and 0%, and the other 66 together 36%.", "These are the 8 modes with the largest shares of the heat on this mesh of 243 wavevectors, each with its number of equivalent wavevectors, its frequency, speed and lifetime, and their joint share: branch 1 at q = (0, 1/9, 0), ×2, 39 cm⁻¹, 4.3 km/s, 150 ps, 5.8%; branch 1 at q = (0, 0, 1/9), ×2, 41 cm⁻¹, 4.2 km/s, 140 ps, 5.4%; branch 3 at q = (0, 1/9, 0), ×2, 64 cm⁻¹, 6.3 km/s, 63 ps, 5.1%; branch 2 at q = (0, 0, 1/9), ×2, 44 cm⁻¹, 4.6 km/s, 110 ps, 5.0%; branch 2 at q = (0, 1/9, 0), ×2, 41 cm⁻¹, 4.6 km/s, 100 ps, 4.2%; branch 2 at q = (1/3, 0, 0), ×2, 51 cm⁻¹, 4.2 km/s, 77 ps, 3.9%; branch 1 at q = (1/3, 0, 0), ×2, 49 cm⁻¹, 4.0 km/s, 73 ps, 3.4%; branch 1 at q = (1/3, 1/9, 0), ×4, 57 cm⁻¹, 3.1 km/s, 73 ps, 3.1%. The modes nearest Γ also stand for the longer waves that the mesh misses, so their shares, and those of the lowest frequencies, depend on the mesh.", "It would be 6% higher without four-phonon scattering, 2% higher with one isotope of each element, and 1% lower by relaxation times, which treat every collision as resisting the flow. Tunnelling between modes gives 3% of it, or 0.43 W/(m K), which is left out of the shares of the heat above. Our own correction for the longest sound waves, which phono3py's mesh samples poorly, gives 20% of the conductivity. In grains of 100 nm, whose walls scatter every phonon, it is 7.28 W/(m K), or 53% as much. That includes 0.43 W/(m K) of tunnelling, which was calculated again with the walls' scattering added to the modes' widths. Of the heat in those grains, tunnelling aside, half is carried below 220 cm⁻¹ and nine tenths below 534, and the lowest three branches carry 28%. With tunnelling, the conductivity within such a grain is 5.75 W/(m K) along a, 8.20 along b and 7.90 along c. Tunnelling isn't calculated again for the mean values without four-phonon scattering and with one isotope of each element, but is held at 0.43 W/(m K).", "By the fitted force constants, the lowest optical mode at Γ is 79 cm⁻¹, moving the atoms mostly along b, with 96% of its kinetic energy on Eu; and the lowest mode of the waves that double the cell, at q = (1/2, 0, 0), is 65 cm⁻¹, moving the atoms mostly along b, with 81% of its kinetic energy on Eu and 14% on O. A mode can be low because its atoms are heavy, so these shares needn't show which atom is held most loosely.", "A separate calculation of its harmonic spectrum, by frozen waves, found no imaginary mode at its own wavevectors.", "The remaining notes are on the crystal's structure and ground state.", "Going by its formulas, the lowest mixture of competing phases holds more trivalent Eu than the crystal does. r²SCAN binds that ion too weakly, and so puts the crystal too low against that mixture.", "The magnetic order is undecided, since the lowest states are too close to rank with confidence.", "The gap depends on the order: in r²SCAN and on the same k-points, another state, with opposed spins and no net moment, has a gap that is 0.21 eV wider."]}, "run_times": {"this_property": ["Drawing of randomly displaced supercells: 3 s on 4 vCPUs (AMD EPYC).", "r²SCAN single point, 74 runs (spin-polarised): from 10 s (96 atoms, 4 k-points) to 45 s (120 atoms, 2×2×2 k-mesh) on 16 vCPUs (AMD EPYC), summing to 32 min.", "PBEsol+U single point (24 atoms, 60 k-points, spin-polarised): 20 s on 4 vCPUs (AMD EPYC).", "PBEsol+U single point (24 atoms, 196 k-points, spin-polarised): 18 s on 16 vCPUs (AMD EPYC).", "PBEsol+U relaxation (24 atoms, 60 k-points, spin-polarised, 5 steps): 22 s on 16 vCPUs (AMD EPYC).", "PBEsol+U single point with band energies, 2 runs (24 atoms, 196 k-points, spin-polarised): 21 s (bands at 14 k-points) and 22 s (bands at 87 k-points) on 16 vCPUs (AMD EPYC).", "PBEsol+U DFPT permittivity and Born charges with their ground state (24 atoms, 60 k-points, further k-points of its own for the field's response, spin-polarised): 26 s on 16 vCPUs (AMD EPYC).", "phono3py and FourPhonon, phonon Boltzmann transport with three-phonon scattering and randomly sampled four-phonon processes, after a fit of force constants to given forces (24 atoms, 243 three-phonon q-points): 12 min on 16 vCPUs (AMD EPYC).", "Together these used 12 vCPU-hours."]}}